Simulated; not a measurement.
{"formula": "Rb3MnS3", "space_group": "P2_1/c", "property": "electric field gradients and quadrupole couplings", "method": {"name": "r²SCAN+rVV10", "program": "dft", "known_error": "In our tests on 74 crystals, none a known magnet or with a U, 83 quadrupole couplings lay typically 10% from the measured ones, but small ones can be far off, and in four salts with nearly degenerate d orbitals Fe's Mössbauer splittings were mostly 1.6 to 3 times too large."}, "notes": ["The gradients are for atoms at rest. Vzz is the tensor's principal value of largest size. A coupling is the size of eQVzz/h, for the isotope's tabulated quadrupole moment Q (Stone, IAEA, INDC(NDS)-0833, 2021). A site's number counts its element's sites in the structure's order.", "The gradients are those of the magnetic state, whose order, uneven filling of the orbitals or slight distortion can give a site a gradient or an asymmetry that the structure's symmetry forbids. Where it makes a site's atoms differ, the largest is given. An NQR line leaves out the hyperfine field of that order, which would split it.", "The remaining notes are on the crystal's structure and ground state.", "Without a U, the gap in r²SCAN+rVV10 of a compound with moments on an open d shell can be several times too narrow.", "r²SCAN+rVV10 can choose the wrong magnetic order, or give one to a crystal that really has none."], "caution": "Some of these results are doubtful; see the notes after them.", "structure": {"cell": {"a": 7.767, "b": 13.039, "c": 10.4, "beta": 127.41}, "sites": [["Rb", "4e", 0.0976, 0.1356, 0.4779], ["Rb", "4e", 0.1296, 0.0782, 0.8824], ["Rb", "4e", 0.3776, 0.6864, 0.5715], ["Mn", "4e", 0.4377, 0.0552, 0.3479], ["S", "4e", 0.1578, 0.1663, 0.1949], ["S", "4e", 0.3971, 0.6134, 0.8903], ["S", "4e", 0.3954, 0.5464, 0.2687]], "relaxed_in": "r²SCAN+rVV10", "starting_structure": "a guess, made by putting other elements into another crystal's structure, and relaxing or resizing it with learned potentials"}, "values": {"sites": {"Rb1": {"Vzz_1e21_V_per_m2": 3.45, "asymmetry": 0.7, "isotope": "87Rb", "quadrupole_coupling_size_MHz": 11.1, "highest_NQR_line_MHz": 6.0}, "Rb2": {"Vzz_1e21_V_per_m2": 5.83, "asymmetry": 0.66, "isotope": "87Rb", "quadrupole_coupling_size_MHz": 18.8, "highest_NQR_line_MHz": 10.1}, "Rb3": {"Vzz_1e21_V_per_m2": -3.48, "asymmetry": 0.98, "isotope": "87Rb", "quadrupole_coupling_size_MHz": 11.2, "highest_NQR_line_MHz": 6.46}, "Mn": {"Vzz_1e21_V_per_m2": -1.14, "asymmetry": 0.21, "Vzz_axis": "at 70° to its shortest bond (to S)", "isotope": "55Mn", "quadrupole_coupling_size_MHz": 9.09, "highest_NQR_line_MHz": 2.7}, "S1": {"Vzz_1e21_V_per_m2": 7.15, "asymmetry": 0.52, "isotope": "33S", "quadrupole_coupling_size_MHz": 12.0, "highest_NQR_line_MHz": 6.27}, "S2": {"Vzz_1e21_V_per_m2": -4.6, "asymmetry": 0.4, "isotope": "33S", "quadrupole_coupling_size_MHz": 7.72, "highest_NQR_line_MHz": 3.96}, "S3": {"Vzz_1e21_V_per_m2": 7.92, "asymmetry": 0.22, "isotope": "33S", "quadrupole_coupling_size_MHz": 13.3, "highest_NQR_line_MHz": 6.7}}}, "ground_state": {"method": "r²SCAN+rVV10", "program": "dft", "energy_above_hull_meV_per_atom": 24, "magnetic_order": "antiferromagnetic"}, "notes_on_the_results": {"notes": ["By Löwdin's projections, Mn's d orbitals hold 5.44 electrons, and dxy + dx²−y² − (dxz + dyz)/2 − dz² is −0.23, with z along the axis of Vzz. These counts move charge from anions to cations, so they compare only between sites with like neighbours, and to about 0.03 electron. A positive imbalance makes Vzz more positive, but uneven p orbitals, which aren't counted, often outweigh it.", "Where the asymmetry is near 1, Vzz's sign and axis say little."]}, "run_times": {"this_property": ["r²SCAN+rVV10 single point with electric field gradients (28 atoms, 48 k-points, spin-polarised): 1.8 min on 16 vCPUs (Intel Xeon).", "r²SCAN+rVV10 single point (28 atoms, 48 k-points, spin-polarised): 2.1 min on 16 vCPUs (Intel Xeon).", "Together these used 63 vCPU-minutes."]}}